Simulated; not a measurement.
{"material": "amorphous Al₅₈Si₃₀Ba₆Y₆ oxide", "family": "amorphous high-κ oxides", "design": {"base": "Al", "second": "Si", "second_percent": 30, "third": "Y", "third_percent": 6, "fourth": "Ba", "fourth_percent": 6, "nitrogen": 0}, "nominal_atomic_percent": {"Al": 22.14, "Ba": 2.29, "O": 61.83, "Si": 11.45, "Y": 2.29}, "method": "One cell of this glass, which learned potentials quenched from the melt and DFT then relaxed. One cell's values scatter about the glass's. Springs kept the hot anions from pairing. So fast a quench leaves more disorder than a real glass has, and the composition may really crystallise or unmix. VASP then calculated the cells in r²SCAN+rVV10 at one k-point, without spin. A cell counts as relaxed if no force is over 0.15 eV/Å. A learned potential proposes how the ions follow a strain or a field, and directions in which it slides are pinned. That can leave one cell's modulus a fifth too high. The moduli are Voigt's averages, an upper bound. Neighbours are counted within 1.32 times the cation's usual distance to its three nearest anions, and their means are over the cations. The mean bond length averages each kind of bond's median. The formation energy is from the elements' crystals and molecules, whose runs had their own cutoff and k-meshes, with no correction. The electrons' responses are plain r²SCAN's. The spectrum is of independent electrons on a finer mesh, with the empty bands raised by HSE06's shift. Tauc's line is fitted where α is 30,000 to 200,000 per cm, and no gap is given where it ends well below the cells' lowest transitions. The index is at 633 nm, from ε∞ in a finite field, with that spectrum's dispersion.", "check_against_measurements": {"summary": "Against measurements on dense films and bulk glasses of oxides and oxynitrides, this method's mean error, and its root-mean-square error in a change, were: density 1% low and 5% (45 cases); Young's modulus 18% low and 21% (29 cases); index 1% high and 3% (34 cases); dielectric constant κ 3% low and 37% (76 cases); Tauc gap 13% low and 23% (31 cases, and 1 with no value). Over amorphous materials of all sorts, they were 1% high and 2% for 50 bond lengths, and 1% high and 13% for 53 coordination numbers. No formation energy or thermal conductivity was compared.", "properties": {"density": {"bar": "met", "least_change_taken_as_resolved": "12%"}, "Young's modulus": {"bar": "missed, with an error in a change of 21% (23% among films), against a bar of 11% and 64% for predicting no change", "least_change_taken_as_resolved": "26%"}, "refractive index": {"bar": "missed, with an error in a change of 4.1% among films, against a bar of 3.5% and 19% for predicting no change", "least_change_taken_as_resolved": "7%"}, "dielectric constant κ": {"bar": "missed, with an error in a change of 37% (45% among films), against a bar of 15% and 90% for predicting no change", "least_change_taken_as_resolved": "57%"}, "Tauc gap": {"bar": "missed, with an error in a change of 23%, against a bar of 9% and 39% for predicting no change", "least_change_taken_as_resolved": "26%"}, "mean bond length": {"bar": "missed, with an error in a change of 2.7% among films, against a bar of 2% and 22% for predicting no change", "least_change_taken_as_resolved": "4%"}, "mean coordination number": {"bar": "missed, with an error in a change of 13% (15% among films), against a bar of 10% and 69% for predicting no change", "least_change_taken_as_resolved": "17%"}}}, "atoms_in_the_cell": {"Al": 23, "Ba": 2, "O": 63, "Si": 11, "Y": 3}, "density_g_per_cm3": 3.104, "youngs_modulus_gpa": 98.399, "mean_coordination": 4.615, "mean_bond_length_angstrom": 1.897, "formation_energy_ev_per_atom": -3.19, "static_dielectric_constant": 7.243, "refractive_index": 1.622, "tauc_gap_ev": 6.143, "bulk_modulus_gpa": 75.983, "shear_modulus_gpa": 38.312, "electronic_dielectric_constant": 2.593, "hse06_gap_between_levels_at_gamma_ev": 5.403, "failures": [], "structure_from_the_learned_potential": {"cubic_cell_side_angstrom": 10.99, "positions_angstrom": {"Al": [[1.416, 4.588, 3.641], [4.187, 5.521, 9.823], [4.843, 7.827, 7.881], [6.71, 10.726, 7.736], [7.303, 2.753, 8.449], [2.14, 7.236, 2.279], [10.337, 2.779, 3.261], [7.661, 0.055, 10.259], [9.208, 1.12, 6.292], [5.674, 4.688, 7.201], [8.81, 2.642, 0.494], [2.452, 9.488, 0.537], [6.123, 1.616, 5.817], [6.53, 10.536, 2.066], [0.618, 10.693, 7.937], [3.601, 1.024, 7.346], [9.438, 5.736, 4.527], [7.229, 7.777, 6.898], [3.44, 9.669, 3.256], [2.939, 3.523, 8.674], [10.715, 8.321, 0.816], [10.297, 8.137, 3.825], [9.645, 6.351, 10.301]], "Ba": [[3.604, 1.734, 2.437], [5.644, 7.781, 0.775]], "O": [[3.785, 8.264, 6.539], [6.047, 6.725, 3.516], [4.566, 1.952, 4.969], [0.922, 3.176, 2.524], [0.48, 7.909, 2.554], [8.07, 5.856, 10.833], [7.33, 8.225, 5.257], [5.619, 5.196, 10.788], [8.798, 7.036, 3.481], [6.646, 10.191, 0.343], [4.95, 10.245, 2.699], [3.061, 2.682, 6.867], [1.046, 6.338, 7.431], [10.444, 3.002, 0.248], [6.164, 2.933, 7.058], [10.534, 6.999, 5.216], [7.059, 2.308, 4.465], [2.089, 5.505, 2.285], [0.785, 9.486, 0.058], [1.946, 6.008, 4.948], [9.677, 2.428, 5.042], [3.321, 10.526, 10.401], [6.984, 4.655, 8.537], [10.673, 0.513, 6.794], [2.64, 3.532, 4.34], [2.086, 1.78, 0.336], [2.34, 10.358, 2.083], [4.259, 4.655, 8.275], [8.61, 2.848, 2.328], [7.591, 3.272, 10.364], [4.635, 4.571, 5.672], [6.261, 1.521, 1.956], [7.577, 0.454, 6.328], [2.986, 4.401, 10.381], [8.296, 10.077, 8.877], [10.107, 5.365, 8.981], [9.469, 8.141, 10.294], [2.958, 7.86, 0.86], [8.022, 0.292, 3.036], [8.387, 4.834, 5.584], [5.179, 0.416, 6.987], [9.795, 9.745, 1.627], [10.708, 4.34, 6.586], [1.37, 8.519, 5.897], [9.839, 9.739, 4.246], [6.899, 1.079, 8.99], [8.779, 2.668, 7.349], [1.059, 0.618, 9.37], [10.465, 0.985, 2.8], [3.275, 7.92, 3.482], [6.18, 8.986, 7.774], [2.412, 10.577, 7.288], [1.25, 3.91, 8.638], [3.122, 10.296, 4.858], [10.929, 6.465, 0.48], [4.352, 7.207, 9.385], [10.799, 9.221, 8.303], [10.538, 4.603, 3.827], [3.433, 1.758, 9.015], [8.884, 0.941, 0.102], [5.841, 6.565, 6.939], [8.658, 7.683, 7.836], [7.221, 8.898, 2.608]], "Si": [[2.698, 9.426, 6.103], [9.331, 3.645, 6.14], [0.283, 4.98, 7.974], [9.548, 10.635, 2.953], [7.418, 1.886, 2.996], [9.346, 8.805, 8.78], [2.524, 0.89, 10.066], [7.052, 4.832, 10.173], [3.715, 3.226, 5.453], [1.038, 6.92, 5.929], [7.269, 7.763, 3.719]], "Y": [[1.106, 4.333, 0.543], [0.074, 0.637, 0.575], [4.342, 6.623, 4.865]]}}, "structure_relaxed_by_dft": {"cubic_cell_side_angstrom": 10.987, "positions_angstrom": {"Al": [[1.41, 4.583, 3.643], [4.186, 5.517, 9.82], [4.844, 7.83, 7.875], [6.705, 10.721, 7.725], [7.298, 2.75, 8.447], [2.14, 7.235, 2.294], [10.332, 2.774, 3.264], [7.668, 0.051, 10.251], [9.21, 1.118, 6.295], [5.678, 4.683, 7.195], [8.813, 2.63, 0.491], [2.444, 9.484, 0.535], [6.119, 1.615, 5.813], [6.524, 10.538, 2.06], [0.627, 10.688, 7.939], [3.596, 1.025, 7.331], [9.424, 5.734, 4.512], [7.229, 7.765, 6.889], [3.434, 9.681, 3.251], [2.944, 3.519, 8.67], [10.704, 8.321, 0.83], [10.291, 8.145, 3.833], [9.642, 6.351, 10.313]], "Ba": [[3.603, 1.762, 2.43], [5.654, 7.777, 0.768]], "O": [[3.788, 8.266, 6.535], [6.046, 6.714, 3.494], [4.562, 1.95, 4.971], [0.925, 3.162, 2.528], [0.49, 7.917, 2.571], [8.062, 5.862, 10.833], [7.309, 8.219, 5.249], [5.61, 5.173, 10.791], [8.795, 7.045, 3.475], [6.653, 10.181, 0.338], [4.946, 10.255, 2.7], [3.061, 2.689, 6.868], [1.044, 6.338, 7.43], [10.448, 2.998, 0.252], [6.169, 2.932, 7.052], [10.521, 6.988, 5.212], [7.048, 2.314, 4.459], [2.088, 5.502, 2.29], [0.775, 9.488, 0.068], [1.94, 6.002, 4.94], [9.669, 2.424, 5.041], [3.315, 10.518, 10.395], [6.984, 4.653, 8.538], [10.676, 0.517, 6.801], [2.632, 3.535, 4.343], [2.092, 1.793, 0.331], [2.336, 10.367, 2.074], [4.269, 4.645, 8.275], [8.613, 2.839, 2.322], [7.593, 3.265, 10.366], [4.638, 4.574, 5.669], [6.265, 1.52, 1.937], [7.577, 0.458, 6.32], [2.978, 4.404, 10.37], [8.3, 10.068, 8.867], [10.115, 5.364, 8.998], [9.47, 8.139, 10.289], [2.955, 7.861, 0.871], [8.01, 0.295, 3.037], [8.372, 4.835, 5.575], [5.178, 0.418, 6.985], [9.776, 9.719, 1.649], [10.69, 4.347, 6.587], [1.367, 8.515, 5.887], [9.825, 9.741, 4.27], [6.904, 1.076, 8.984], [8.777, 2.664, 7.351], [1.063, 0.619, 9.369], [10.453, 0.981, 2.807], [3.272, 7.929, 3.492], [6.188, 8.981, 7.765], [2.408, 10.575, 7.284], [1.254, 3.898, 8.618], [3.113, 10.302, 4.851], [10.914, 6.471, 0.507], [4.362, 7.201, 9.379], [10.81, 9.21, 8.296], [10.529, 4.596, 3.827], [3.439, 1.759, 9.006], [8.897, 0.929, 0.103], [5.842, 6.558, 6.941], [8.661, 7.671, 7.825], [7.213, 8.907, 2.605]], "Si": [[2.696, 9.424, 6.096], [9.318, 3.645, 6.137], [0.284, 4.977, 7.975], [9.536, 10.627, 2.966], [7.411, 1.889, 2.992], [9.352, 8.794, 8.77], [2.531, 0.894, 10.058], [7.049, 4.825, 10.177], [3.713, 3.231, 5.453], [1.031, 6.914, 5.922], [7.263, 7.763, 3.707]], "Y": [[1.111, 4.329, 0.547], [0.098, 0.651, 0.596], [4.355, 6.622, 4.855]]}}, "run_times": ["melt and quench on the learned potential PET-MAD-S 1.6 (with VASP's single points, to correct its pressure), 6 runs (99 to 102 atoms): 4,195 to 5,971 s each on 4 vCPUs (AMD EPYC).", "r²SCAN+rVV10 relaxation in VASP, 6 runs (99 to 102 atoms): 371 to 1,051 s each on 16 vCPUs (AMD EPYC, Intel Xeon).", "r²SCAN response to a field in VASP, 4 runs (99 to 102 atoms): 888 to 1,588 s each on 16 vCPUs (AMD EPYC, Intel Xeon).", "r²SCAN+rVV10 force constants in VASP, 4 runs (99 to 102 atoms): 439 to 695 s each on 16 vCPUs (AMD EPYC, Intel Xeon).", "r²SCAN+rVV10 elastic constants in VASP, 6 runs (99 to 102 atoms): 582 to 1,337 s each on 16 vCPUs (AMD EPYC, Intel Xeon).", "HSE06 levels in VASP, 4 runs (99 to 102 atoms): 131 to 229 s each on 16 vCPUs (AMD EPYC, Intel Xeon).", "r²SCAN optical spectrum in VASP, 4 runs (99 to 102 atoms): 424 to 743 s each on 16 vCPUs (AMD EPYC, Intel Xeon)."]}